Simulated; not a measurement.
{"film": "hydrogenated amorphous silicon carbonitride (SiCN:H) with 39% H", "gas": "NH₃", "method": "Plane-wave PAW DFT in VASP 6.6.1, at Γ, in fixed periodic cells with one neutral molecule or atom of the gas. The learned potential PET-MAD-S 1.6, with D3, proposed the sites and paths, and chose the optimiser's steps. Any structure here was then relaxed on r²SCAN+rVV10's own forces, with a cutoff of 400 eV and VASP's standard PAW datasets for most non-metals. Those settings also gave the vibrations, and leave multiple bonds such as N₂'s about 1% too long. Energies are single points at those structures, with more accurate datasets and a cutoff of 600 eV, in r²SCAN+rVV10, rev-vdW-DF2, PBE0-D3(BJ) and r²SCAN. The last lacks long-range dispersion, and any of them may prefer another site or path than the first's. Spin is assumed to be absent. Energies have no zero-point or thermal term, unless they say so.", "cells": "The film is modelled by 5 periodic cells, with no surface, which were chosen from 12 for a low energy and a wide gap. Each was built from chosen groups, with no dangling bond, by Wooten, Winer and Weaire's bond switching on our own rough springs, at a chosen 1.9 g/cm³, so its chemistry is assumed, and a deposited film has more defects. The learned potential PET-MAD-S 1.6 then relaxed each, with or without a brief anneal, and kept whichever of 50 or more local disturbances lowered it, and r²SCAN+rVV10 relaxed it to zero stress. This case tried 5 of them, with their atoms relaxed again in VASP.", "check_against_measurements": "This case has no verdict of its own. r²SCAN+rVV10's medians, with zero-point energy, were compared with measurements by marks that were set beforehand. For He, Ne, H₂, O₂, Ar and N₂ in plain, melt-quenched amorphous SiO₂ they're 0.07 eV from silica glass's heats of solution on average, and five bind too strongly. That passes the mark of 0.1 eV, but is 64% of their mean size, so it shows little more than that they're small. SiO₂ of ordinary density that was built by bond switching does the same.", "known_errors": "These are in r²SCAN+rVV10, with percentages of the values' mean size. A case's cells scatter by 0.12 eV (33%) on average, as a standard deviation, so a median of five is itself rough. In cells of 22 films, nearly all of light elements, eight k-points, relaxing at the final settings, or single points in a second code (our DFT code) each moved the value by at most 0.006 eV (under 2%) on average, as did eight copies of the cell with one molecule, in the learned potential. A harder search from another seed found a site more than 0.05 eV lower in 1 of 30 cells, by 0.38 eV (57% of that one).", "film_alone": {"atoms_in_a_cell": {"Si": 36, "N": 22, "C": 28, "H": 54}, "density_g_per_cm3": 1.9, "median_gap_at_Γ_eV": {"r²SCAN+rVV10": 3.89, "rev-vdW-DF2": 3.31, "PBE0-D3(BJ)": 5.46, "r²SCAN": 3.99}}, "definitions": "A cell's energy of solution is that of moving one molecule or atom from the vacuum to the lowest site found in that cell, and is negative where it binds. The gas has to stay whole, with no new covalent bond, though it may bind to a metal's ion, and H₂O, NH₃, HF and H₂ to any cation. The potential relaxed it from dozens of starts in each cell, and r²SCAN+rVV10 from the lowest few of those. A real film also has rare sites that cells so small lack, which could hold the first of a gas more tightly. The gas's vibrations are harmonic, with the film held. One whose force constant is negative or under 0.05 eV/Å² is listed as soft, and is raised to that wherever it's used. The film's strain energy is that of its atoms as they stand, with the gas taken away, minus the relaxed film's. Two of the film's atoms count as bonded up to 0.33 Å beyond their covalent radii's sum, but not a metal to a metal, Si or Ge, nor two cations that only share an edge. A bond is listed as broken or made only if their distance also changes by more than 0.5 Å.", "cells_with_a_value": 5, "free_gas_in_r²SCAN+rVV10": {"bonds_Å": [1.017, 1.017, 1.018], "wavenumbers_per_cm": [1030, 1650, 1650, 3460, 3580, 3580]}, "median_energy_of_solution_eV": {"r²SCAN+rVV10": -0.58, "rev-vdW-DF2": -0.53, "PBE0-D3(BJ)": -0.6, "r²SCAN": -0.35}, "methods_with_dispersion_agree": {"on_the_sign": true, "spread_eV": 0.07, "as_a_percent_of_r²SCAN+rVV10's": 12}, "r²SCAN+rVV10's_median_with_the_gas's_zero-point_energy_eV": -0.49, "by_cell": {"cell 1": {"energy_above_the_free_gas_eV": {"r²SCAN+rVV10": -0.45, "rev-vdW-DF2": -0.45, "PBE0-D3(BJ)": -0.45, "r²SCAN": -0.26}, "r²SCAN+rVV10": {"zero-point_energy_above_the_free_gas's_eV": 0.04, "gas's_wavenumbers_per_cm": ["soft", 90, 90, 110, 210, 240, 1070, 1630, 1640, 3420, 3540, 3550], "gas's_bonds_Å": [1.02, 1.021, 1.021], "nearest_contacts_Å": "N···H 2.24, H···H 2.43, H···H 2.45, H···H 2.48, H···H 2.49, H···H 2.60", "gas's_Bader_charge": 0.01, "from_its_centre_to_the_untouched_film's_nearest_atom_Å": 2.35, "film's_largest_move_Å": "H 0.11", "film's_strain_energy_eV": 0.02, "film's_bonds_changed": "none", "gas's_atoms_from_its_centre_Å": "N -0.04 0.05 0.02; H -0.47 -0.88 0.03; H 0.29 0.21 -0.93; H 0.79 -0.01 0.60", "film's_atoms_within_4_Å_of_that_centre": "H -1.50 1.72 0.34; H -2.24 -0.30 -1.58; H 1.28 2.55 0.59; H -2.76 -0.52 0.96; H 1.17 1.40 2.55; H 3.20 -0.38 -0.32; N -2.08 2.54 0.14; H 0.21 -1.65 2.85; H -1.94 -2.71 -0.77; H 2.39 -1.54 1.97; C -2.99 -0.33 -2.37; H 3.05 1.24 -1.99"}}, "cell 2": {"energy_above_the_free_gas_eV": {"r²SCAN+rVV10": -0.52, "rev-vdW-DF2": -0.48, "PBE0-D3(BJ)": -0.51, "r²SCAN": -0.29}, "r²SCAN+rVV10": {"zero-point_energy_above_the_free_gas's_eV": 0.06, "gas's_wavenumbers_per_cm": [100, 110, 140, 180, 230, 340, 1070, 1630, 1640, 3410, 3530, 3550], "gas's_bonds_Å": [1.02, 1.02, 1.022], "nearest_contacts_Å": "H···H 2.26, H···N 2.32, H···H 2.37, N···H 2.45, H···H 2.48, N···H 2.53", "gas's_Bader_charge": 0.01, "from_its_centre_to_the_untouched_film's_nearest_atom_Å": 2.51, "film's_largest_move_Å": "H 0.23", "film's_strain_energy_eV": 0.03, "film's_bonds_changed": "none", "gas's_atoms_from_its_centre_Å": "N -0.06 -0.04 0.01; H 0.81 -0.59 0.00; H -0.08 0.51 -0.85; H 0.04 0.63 0.77", "film's_atoms_within_4_Å_of_that_centre": "H -1.28 -1.84 -1.13; H -1.26 -2.16 0.69; H -1.79 -0.61 1.90; H -1.51 2.42 0.66; H -2.81 0.80 -0.34; H 0.61 -1.26 2.65; H 1.32 -0.56 -2.73; H 3.00 -0.74 -0.52; N 1.67 -2.61 0.74; N -1.11 -3.14 0.92; H -0.21 3.52 0.16; C -1.78 -2.33 -1.97; C -2.86 -0.47 2.10; C 0.98 -1.51 -3.14; H 3.40 0.87 -1.12; C -1.19 3.47 0.65; Si 1.60 -2.34 2.43; Si -3.71 0.01 0.54; Si 0.38 -3.76 0.36; H -1.36 -0.15 -3.59; C 3.80 -0.01 -0.59; Si -0.89 -1.56 -3.41"}}, "cell 3": {"energy_above_the_free_gas_eV": {"r²SCAN+rVV10": -0.61, "rev-vdW-DF2": -0.55, "PBE0-D3(BJ)": -0.6, "r²SCAN": -0.38}, "r²SCAN+rVV10": {"zero-point_energy_above_the_free_gas's_eV": 0.08, "gas's_wavenumbers_per_cm": [110, 130, 200, 240, 330, 400, 1100, 1630, 1640, 3420, 3540, 3540], "gas's_bonds_Å": [1.02, 1.02, 1.02], "nearest_contacts_Å": "N···H 1.90, H···H 2.21, H···H 2.31, H···H 2.37, H···H 2.38, H···H 2.55", "gas's_Bader_charge": 0.02, "from_its_centre_to_the_untouched_film's_nearest_atom_Å": 2.0, "film's_largest_move_Å": "H 0.27", "film's_strain_energy_eV": 0.05, "film's_bonds_changed": "none", "gas's_atoms_from_its_centre_Å": "N -0.01 0.00 0.07; H -0.10 -0.94 -0.33; H -0.68 0.60 -0.41; H 0.92 0.32 -0.20", "film's_atoms_within_4_Å_of_that_centre": "H 0.20 -0.34 1.92; H 0.55 2.13 -1.42; H -2.15 -0.26 1.64; H -2.33 -1.12 -1.15; N 0.40 -0.80 2.83; H 1.40 2.63 0.05; H 0.25 -2.85 1.31; H 0.41 -2.52 -1.93; C 0.89 2.99 -0.84; N 3.24 -1.20 -0.40; H -0.01 3.55 -0.55; H 2.96 1.35 1.55; N 1.98 -0.62 -2.95; C -3.24 -0.21 1.59; H -2.78 2.44 0.37; Si 3.25 -0.25 -1.83; N -3.16 1.94 -0.43; Si 0.37 -2.50 2.76; C -3.37 -0.88 -1.39; N 3.35 1.34 -1.34; Si -3.86 0.39 -0.06; H 1.20 2.18 3.13"}}, "cell 4": {"energy_above_the_free_gas_eV": {"r²SCAN+rVV10": -1.29, "rev-vdW-DF2": -1.03, "PBE0-D3(BJ)": -1.43, "r²SCAN": -1.07}, "r²SCAN+rVV10": {"zero-point_energy_above_the_free_gas's_eV": 0.13, "gas's_wavenumbers_per_cm": [190, 250, 540, 630, 940, 1020, 1370, 1510, 1630, 2580, 2960, 3500], "gas's_bonds_Å": [1.02, 1.048, 1.073], "nearest_contacts_Å": "N···Si 1.80, H···N 1.91, H···C 1.98, H···H 2.14, H···H 2.39, H···C 2.46", "gas's_Bader_charge": -0.09, "from_its_centre_to_the_untouched_film's_nearest_atom_Å": 0.33, "film's_largest_move_Å": "H 2.34", "film's_strain_energy_eV": 1.49, "film's_bonds_changed": {"broken": {"Si–C": 1}}, "gas's_atoms_from_its_centre_Å": "N -0.05 0.05 -0.01; H 0.37 -0.28 -0.94; H 0.78 0.39 0.54; H -0.49 -0.74 0.47", "film's_atoms_within_4_Å_of_that_centre": "Si -1.14 1.41 -0.45; H 1.22 -2.02 0.50; H -1.62 1.91 0.87; C 2.23 -1.60 0.49; C -2.52 0.50 -1.34; N 2.39 1.17 1.21; C 1.64 0.02 -2.42; C 0.01 2.62 -1.32; H -2.07 0.07 -2.25; Si 2.78 -0.88 -1.31; Si 1.50 1.84 -2.26; Si 2.71 -0.42 1.92; H 2.09 1.88 1.86; Si 3.46 1.78 -0.08; Si -3.81 -0.73 -0.62"}}, "cell 5": {"energy_above_the_free_gas_eV": {"r²SCAN+rVV10": -0.58, "rev-vdW-DF2": -0.53, "PBE0-D3(BJ)": -0.61, "r²SCAN": -0.35}, "r²SCAN+rVV10": {"zero-point_energy_above_the_free_gas's_eV": 0.09, "gas's_wavenumbers_per_cm": [110, 150, 200, 280, 400, 460, 1060, 1620, 1660, 3390, 3490, 3550], "gas's_bonds_Å": [1.018, 1.021, 1.023], "nearest_contacts_Å": "N···H 1.91, H···H 2.08, H···N 2.21, H···H 2.34, H···H 2.36, H···N 2.41", "gas's_Bader_charge": 0.02, "from_its_centre_to_the_untouched_film's_nearest_atom_Å": 2.0, "film's_largest_move_Å": "H 0.58", "film's_strain_energy_eV": 0.08, "film's_bonds_changed": "none", "gas's_atoms_from_its_centre_Å": "N -0.02 -0.05 0.03; H 0.78 0.41 0.47; H 0.24 -0.34 -0.91; H -0.76 0.65 -0.04", "film's_atoms_within_4_Å_of_that_centre": "H -0.74 -1.30 1.30; H -1.70 -1.77 -0.71; H -0.48 -0.02 2.70; H 0.69 -2.67 0.17; H 1.33 2.37 0.90; N -1.10 -1.92 2.05; H 3.01 0.09 -0.25; N 1.81 1.94 1.69; H 1.04 -2.28 -1.95; N -2.28 2.29 0.86; C -0.57 0.94 3.18; H -3.22 -1.18 0.90; H 1.62 2.99 -1.12; C 0.81 -3.57 0.80; Si -1.65 2.31 2.53; Si 0.88 2.10 3.13; C 3.85 0.29 0.43; Si -2.81 -1.79 2.18; Si -2.27 -3.00 -1.31; Si 0.05 -3.13 2.46"}}}, "run_times": ["r²SCAN+rVV10 relaxation and vibrations of the free gas, in VASP (4 atoms): 650 s on 16 vCPUs (Intel Xeon).", "single points in r²SCAN+rVV10, then rev-vdW-DF2, then r²SCAN, then PBE0-D3(BJ), in VASP, 16 runs (4 to 144 atoms): 165 to 1,978 s each on 16 vCPUs (AMD EPYC, Intel Xeon).", "r²SCAN+rVV10 relaxation of the film alone, in VASP, 9 runs (140 atoms): 214 to 540 s each on 16 vCPUs (AMD EPYC, Intel Xeon).", "the search for sites and paths with the learned potential PET-MAD-S 1.6, 5 runs (144 atoms): 2,971 to 10,867 s each on 16 vCPUs (AMD EPYC).", "r²SCAN+rVV10 relaxation of the gas at a site, in VASP, 17 runs (144 atoms): 163 to 504 s each on 16 vCPUs (AMD EPYC, Intel Xeon).", "r²SCAN+rVV10 search for the saddle at a top, in VASP, 22 runs (144 atoms): 305 to 1,939 s each on 16 vCPUs (AMD EPYC, Intel Xeon).", "r²SCAN+rVV10 relaxations from both sides of the highest top, in VASP, 5 runs (144 atoms): 853 to 1,725 s each on 16 vCPUs (AMD EPYC, Intel Xeon).", "single points in r²SCAN+rVV10, in VASP, 10 runs (140 atoms): 206 to 472 s each on 16 vCPUs (AMD EPYC, Intel Xeon).", "r²SCAN+rVV10 vibrations of the gas in the held film, in VASP, 10 runs (144 atoms): 898 to 1,512 s each on 16 vCPUs (AMD EPYC, Intel Xeon)."]}